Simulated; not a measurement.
{"formula": "ScSi", "space_group": "Cmcm", "property": "barrier to an atom's migration", "of": {"atom": "Si", "mechanism": "vacancy", "path": "the easiest"}, "method": {"name": "r²SCAN in a supercell, on paths from nudged elastic bands in the learned potential PET-MAD", "program": "The DFT code, with UPET 0.3.1 and ASE 3.30 for the paths", "known_error": "For vacancies in eight pure metals in our tests, plain r²SCAN missed measured barriers by 0.12 eV on average."}, "notes": ["The barrier is the least energy, above the lowest form of one isolated vacancy, at which the hops that were found join into an endless path. The energy to make the vacancy, its binding to other defects, and zero-point motion are left out.", "The supercell has 48 atoms and repeats every 9.9 Å, with the crystal's lattice held. The vacancy is neutral, since the crystal is a metal.", "The potential's own values, the neighbours at the saddle and the size corrections come from structures that the learned potential PET-MAD relaxed and DFT didn't. The potential was trained on r²SCAN.", "For the vacancy and the saddle, DFT's energy is that of a structure which the potential relaxed and DFT didn't, since DFT's forces on it were already small. Only hops between Si's own sites were tried, though in an alloy a path through another element's may be lower.", "Each energy has its own size correction, for the strain between the defect and its periodic copies, which the potential finds in a cell of 288 atoms.", "Fixed settings of the search for hops, unless a run says otherwise: BFGS relaxes the defect's forms to 0.015 eV/Å or for 150 steps, whichever comes first. A band starts with 5 to 9 images between its ends, and has springs of 1 eV/Å² and the improved tangent. FIRE moves it to 0.3 eV/Å or for 25 steps, and then, with its top image climbing and looser limits for the others, to 0.04 eV/Å or for 80 steps. A band that passes a resting place is split there. A top image that hasn't settled is then moved on its own, by BFGS. A hop is given up if its ends relax to other places, if over 0.12 eV/Å is left on its top image, or if an atom jumps over 2.2 Å between images. In a larger cell BFGS relaxes each form and saddle to 0.01 eV/Å or for 110 steps, with a saddle kept from moving along its band. Any band still running 120 minutes into the search is stopped, and so is any relaxation at 180 minutes.", "Fixed settings of DFT's correction of a hop: it takes up to 10 quasi-Newton steps, which start from the potential's force constants and move no atom over 0.2 Å. They end once the next is predicted to change the energy by under 0.02 eV, or 0.06 after the last that is allowed, and that change is added. A saddle whose first forces reach 0.15 eV/Å (rms) is also tested by a step off it, if any step is left."], "caution": "Some of these results are doubtful; see the notes after them.", "structure": {"cell": {"a": 3.992, "b": 9.892, "c": 3.663}, "sites": [["Sc", "4c", 0, 0.139, 0.25], ["Si", "4c", 0, 0.4193, 0.25]], "relaxed_in": "r²SCAN", "starting_structure": "a calculated one from the Materials Project"}, "values": {"barrier_eV": 0.68, "path_crosses_the_crystal": "along c", "hops_calculated_in_DFT": [{"between": "two Si sites", "length_Å": 2.43, "direction": "in the bc plane", "saddle_above_the_lowest_form_eV": 0.68}], "neighbours_of_the_moving_atom": {"at_the_limiting_saddle": "4 Sc at 2.69 Å and 2 Si at 2.72 to 2.78 Å", "nearest_other_atom_there": "Sc at 3.61 Å", "nearest_Sc_there_had_they_not_moved": "2.59 Å", "nearest_Sc_when_it_is_on_its_lattice_site": "7 at 2.77 to 2.95 Å"}, "size_correction_in_the_barrier_eV": 0.01, "by_the_learned_potential_alone": {"barrier_eV": 0.73, "energies_along_the_limiting_hop_without_size_correction_eV": [0.01, 0.23, 0.58, 0.72, 0.53, 0.18, 0.0], "limiting_hop_bows_by_Å": 0.0}}, "ground_state": {"method": "r²SCAN", "program": "dft", "energy_above_hull_meV_per_atom": 0, "magnetic_order": "none"}, "notes_on_the_results": {"notes": ["On the potential's vacancy and saddle, r²SCAN found forces of 0.08 eV/Å (rms), so small that the energy to be gained by relaxing was only estimated.", "No barrier is given for all three directions, since the lowest path that was found between Si's own sites needs a hop of 4.31 Å, while Sc's lie 2.77 Å from them, so that a cycle of jumps through those, which isn't tried, may be lower.", "In the supercell the potential has 0.72 eV for the saddle that limits its own easiest path, and on the same structures, with no atom moved, a second potential, PET-OMat, has 0.62 eV.", "The search follows a limited number of forms and hops, and can miss a lower path. Of 7 candidate hops, 6 were followed to a saddle."]}, "run_times": {"this_property": ["The learned potential PET-MAD, relaxations and nudged elastic bands for a vacancy's hops (47 atoms, at least 6 paths, minima and saddles relaxed again with 287 atoms): 9.1 min on 16 vCPUs (AMD EPYC).", "The learned potential PET-MAD, finite-difference Hessian to precondition DFT's steps, 2 runs (47 atoms): 27 s each on 4 vCPUs (AMD EPYC).", "r²SCAN single point, 2 runs (47 atoms, 72 k-points): 30 to 48 s each on 16 vCPUs (AMD EPYC).", "Together these used 2.8 vCPU-hours."]}}